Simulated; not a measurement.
{"material": "amorphous Ba₃₁Si₃₀Al₂₆Mg₁₃ oxide", "family": "silicate glasses and oxynitrides", "design": {"base": "Al", "second": "Si", "second_percent": 30, "third": "Ba", "third_percent": 31, "fourth": "Mg", "fourth_percent": 13, "nitrogen": 0}, "nominal_atomic_percent": {"Al": 10.7, "Ba": 12.76, "Mg": 5.35, "O": 58.85, "Si": 12.35}, "method": "One cell of this glass, which learned potentials quenched from the melt and DFT then relaxed. One cell's values scatter about the glass's. Springs kept the hot anions from pairing. So fast a quench leaves more disorder than a real glass has, and the composition may really crystallise or unmix. VASP then calculated the cells in r²SCAN+rVV10 at one k-point, without spin. A cell counts as relaxed if no force is over 0.15 eV/Å. A learned potential proposes how the ions follow a strain or a field, and directions in which it slides are pinned. That can leave one cell's modulus a fifth too high. The moduli are Voigt's averages, an upper bound. Neighbours are counted within 1.32 times the cation's usual distance to its three nearest anions, and their means are over the cations. The mean bond length averages each kind of bond's median. The formation energy is from the elements' crystals and molecules, whose runs had their own cutoff and k-meshes, with no correction. The electrons' responses are plain r²SCAN's. The spectrum is of independent electrons on a finer mesh, with the empty bands raised by HSE06's shift. Tauc's line is fitted where α is 30,000 to 200,000 per cm, and no gap is given where it ends well below the cells' lowest transitions. The index is at 633 nm, from ε∞ in a finite field, with that spectrum's dispersion.", "check_against_measurements": {"summary": "Against measurements on dense films and bulk glasses of oxides and oxynitrides, this method's mean error, and its root-mean-square error in a change, were: density 1% low and 5% (45 cases); Young's modulus 18% low and 21% (29 cases); index 1% high and 3% (34 cases); dielectric constant κ 3% low and 37% (76 cases); Tauc gap 13% low and 23% (31 cases, and 1 with no value). Over amorphous materials of all sorts, they were 1% high and 2% for 50 bond lengths, and 1% high and 13% for 53 coordination numbers. No formation energy or thermal conductivity was compared.", "properties": {"density": {"bar": "met", "least_change_taken_as_resolved": "12%"}, "Young's modulus": {"bar": "missed, with an error in a change of 21% (23% among films), against a bar of 11% and 64% for predicting no change", "least_change_taken_as_resolved": "26%"}, "refractive index": {"bar": "missed, with an error in a change of 4.1% among films, against a bar of 3.5% and 19% for predicting no change", "least_change_taken_as_resolved": "7%"}, "dielectric constant κ": {"bar": "missed, with an error in a change of 37% (45% among films), against a bar of 15% and 90% for predicting no change", "least_change_taken_as_resolved": "45%"}, "Tauc gap": {"bar": "missed, with an error in a change of 23%, against a bar of 9% and 39% for predicting no change", "least_change_taken_as_resolved": "26%"}, "mean bond length": {"bar": "missed, with an error in a change of 2.7% among films, against a bar of 2% and 22% for predicting no change", "least_change_taken_as_resolved": "4%"}, "mean coordination number": {"bar": "missed, with an error in a change of 13% (15% among films), against a bar of 10% and 69% for predicting no change", "least_change_taken_as_resolved": "17%"}}}, "atoms_in_the_cell": {"Al": 10, "Ba": 12, "Mg": 5, "O": 56, "Si": 12}, "density_g_per_cm3": 3.851, "youngs_modulus_gpa": 63.641, "mean_coordination": 5.282, "mean_bond_length_angstrom": 2.229, "formation_energy_ev_per_atom": -3.159, "static_dielectric_constant": 9.118, "refractive_index": 1.669, "tauc_gap_ev": 5.284, "bulk_modulus_gpa": 51.516, "shear_modulus_gpa": 24.589, "electronic_dielectric_constant": 2.736, "hse06_gap_between_levels_at_gamma_ev": 4.936, "failures": [], "structure_from_the_learned_potential": {"cubic_cell_side_angstrom": 11.31, "positions_angstrom": {"Al": [[9.176, 2.5, 0.516], [5.831, 10.991, 1.635], [6.969, 3.78, 10.298], [7.235, 0.946, 4.023], [0.813, 10.594, 8.388], [6.363, 2.998, 1.929], [1.334, 5.683, 2.326], [1.92, 8.304, 3.759], [4.326, 4.73, 0.588], [6.022, 10.072, 9.688]], "Ba": [[0.58, 2.577, 8.349], [11.181, 5.958, 5.731], [6.91, 6.589, 1.567], [1.189, 6.685, 9.496], [0.412, 11.161, 4.907], [4.214, 11.279, 6.317], [9.251, 9.542, 10.69], [1.179, 10.942, 0.428], [3.01, 2.541, 3.142], [3.969, 1.477, 10.472], [8.578, 10.485, 6.725], [4.569, 6.139, 4.571]], "Mg": [[6.145, 3.037, 6.506], [10.044, 8.512, 3.079], [7.402, 5.901, 7.412], [4.189, 4.863, 8.904], [6.779, 9.473, 3.844]], "O": [[1.718, 0.449, 9.353], [9.501, 5.179, 1.742], [5.501, 6.22, 7.714], [5.623, 4.821, 10.609], [3.037, 8.598, 5.118], [0.318, 8.736, 4.2], [1.766, 2.176, 0.545], [2.102, 6.588, 3.551], [10.419, 4.916, 8.214], [9.262, 3.936, 4.145], [3.868, 0.2, 1.547], [5.088, 9.865, 2.896], [2.581, 4.5, 7.457], [6.599, 2.128, 9.828], [7.926, 4.809, 9.133], [1.566, 7.323, 7.024], [9.773, 6.018, 10.582], [2.468, 9.338, 2.412], [3.734, 6.794, 9.475], [4.655, 5.935, 1.793], [5.293, 0.07, 8.706], [4.023, 8.492, 7.448], [10.272, 10.255, 2.017], [0.403, 6.584, 1.137], [8.681, 9.143, 4.51], [7.598, 10.914, 9.197], [7.172, 2.438, 4.869], [10.217, 2.748, 1.903], [0.633, 4.29, 10.516], [7.572, 3.32, 0.662], [7.228, 4.7, 5.84], [7.142, 1.487, 7.308], [2.439, 2.049, 6.366], [8.916, 0.689, 3.528], [1.897, 9.965, 7.066], [9.383, 6.757, 4.05], [4.634, 3.027, 7.831], [9.385, 7.742, 1.221], [6.818, 4.262, 3.131], [5.776, 10.488, 11.303], [2.313, 4.577, 1.413], [10.906, 0.083, 7.358], [2.97, 0.058, 4.002], [5.955, 8.433, 9.189], [6.772, 7.511, 4.218], [8.99, 0.749, 0.694], [3.215, 4.051, 10.536], [8.366, 7.35, 6.503], [6.351, 1.29, 2.477], [4.756, 3.164, 1.352], [4.321, 3.614, 5.372], [7.549, 10.303, 2.077], [0.301, 4.577, 3.275], [0.167, 9.463, 9.603], [6.561, 11.017, 5.0], [9.531, 3.217, 10.25]], "Si": [[4.808, 7.475, 8.501], [8.287, 7.574, 4.897], [10.139, 6.379, 0.843], [9.551, 4.707, 9.537], [7.667, 3.935, 4.485], [3.563, 10.479, 2.784], [8.965, 11.198, 2.11], [2.547, 8.514, 6.681], [6.723, 0.964, 8.734], [10.155, 4.081, 2.779], [3.404, 3.314, 6.721], [1.813, 3.712, 0.075]]}}, "structure_relaxed_by_dft": {"cubic_cell_side_angstrom": 11.216, "positions_angstrom": {"Al": [[9.087, 2.434, 0.499], [5.816, 10.883, 1.594], [6.898, 3.77, 10.239], [7.211, 0.905, 3.957], [0.852, 10.513, 8.358], [6.291, 3.023, 1.938], [1.251, 5.687, 2.343], [1.952, 8.24, 3.765], [4.227, 4.726, 0.571], [6.016, 9.957, 9.57]], "Ba": [[0.48, 2.556, 8.233], [0.022, 5.859, 5.761], [6.237, 7.339, 0.673], [1.182, 6.698, 9.508], [0.434, 11.116, 4.921], [4.24, 0.026, 6.198], [9.231, 9.348, 10.55], [1.122, 10.902, 0.503], [2.879, 2.558, 3.141], [3.887, 1.507, 10.352], [8.512, 10.33, 6.669], [4.699, 6.027, 4.318]], "Mg": [[6.069, 3.007, 6.444], [10.02, 8.369, 3.072], [7.388, 5.856, 7.366], [4.127, 4.808, 8.796], [6.781, 9.315, 3.796]], "O": [[1.675, 0.519, 9.324], [9.36, 5.041, 1.787], [5.452, 6.109, 7.644], [5.521, 4.787, 10.49], [3.087, 8.558, 5.098], [0.371, 8.72, 4.212], [1.728, 2.225, 0.627], [2.084, 6.515, 3.582], [10.343, 4.942, 8.177], [9.224, 3.808, 4.176], [3.904, 0.149, 1.456], [5.08, 9.709, 2.831], [2.518, 4.476, 7.361], [6.509, 2.129, 9.737], [7.858, 4.799, 9.097], [1.629, 7.315, 7.061], [9.642, 6.005, 10.553], [2.482, 9.196, 2.349], [3.775, 6.779, 9.48], [4.602, 6.031, 1.659], [5.25, 0.04, 8.648], [4.087, 8.482, 7.435], [10.217, 10.059, 1.939], [0.187, 6.66, 1.324], [8.688, 9.051, 4.466], [7.565, 10.833, 9.148], [7.107, 2.374, 4.833], [10.132, 2.65, 1.889], [0.525, 4.31, 10.472], [7.49, 3.243, 0.653], [7.2, 4.632, 5.842], [7.079, 1.458, 7.225], [2.31, 2.05, 6.203], [8.896, 0.64, 3.468], [1.968, 9.951, 7.046], [9.451, 6.655, 4.129], [4.516, 2.919, 7.744], [8.969, 7.625, 1.283], [6.744, 4.23, 3.154], [5.793, 10.12, 0.022], [2.279, 4.698, 1.338], [10.809, 0.055, 7.356], [2.959, 0.056, 3.896], [6.039, 8.281, 9.13], [6.787, 7.416, 4.3], [8.967, 0.671, 0.628], [3.116, 4.032, 10.399], [8.373, 7.34, 6.543], [6.316, 1.274, 2.415], [4.665, 3.205, 1.391], [4.282, 3.554, 5.298], [7.503, 10.186, 2.043], [0.342, 4.449, 3.247], [0.274, 9.337, 9.566], [6.531, 10.875, 4.928], [9.453, 3.164, 10.149]], "Si": [[4.824, 7.389, 8.424], [8.312, 7.486, 4.911], [9.842, 6.325, 0.95], [9.489, 4.691, 9.508], [7.618, 3.877, 4.472], [3.567, 10.35, 2.707], [8.934, 11.038, 2.055], [2.607, 8.492, 6.662], [6.675, 0.96, 8.661], [10.073, 3.974, 2.787], [3.318, 3.275, 6.616], [1.738, 3.737, 0.078]]}}, "run_times": ["melt and quench on the learned potential PET-MAD-S 1.6 (with VASP's single points, to correct its pressure), 6 runs (95 to 104 atoms): 3,481 to 4,242 s each on 4 vCPUs (Intel Xeon).", "r²SCAN+rVV10 relaxation in VASP, 6 runs (95 to 104 atoms): 239 to 1,730 s each on 16 vCPUs (AMD EPYC, Intel Xeon).", "r²SCAN response to a field in VASP, 4 runs (95 to 104 atoms): 1,079 to 1,540 s each on 16 vCPUs (AMD EPYC, Intel Xeon).", "r²SCAN+rVV10 force constants in VASP, 4 runs (95 to 104 atoms): 404 to 666 s each on 16 vCPUs (AMD EPYC, Intel Xeon).", "r²SCAN+rVV10 elastic constants in VASP, 6 runs (95 to 104 atoms): 720 to 1,148 s each on 16 vCPUs (AMD EPYC, Intel Xeon).", "HSE06 levels in VASP, 4 runs (95 to 104 atoms): 168 to 342 s each on 16 vCPUs (AMD EPYC, Intel Xeon).", "r²SCAN optical spectrum in VASP, 4 runs (95 to 104 atoms): 546 to 801 s each on 16 vCPUs (AMD EPYC, Intel Xeon)."]}